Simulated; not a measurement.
{"series": "Competing phases: rutile TiO₂ with n times 1 Pb for Ti and 1 O vacancy, in the lowest arrangement found, stress-free", "what_changes": "the share", "about": "These values are gathered from the members' own records, and the series may have further members that aren't given here. A pair of members is compared in the methods that have both. The methods disagree on it if two put it in opposite orders, each by more than any stated margin, and it's otherwise too close to tell if one is within that margin. Signs are counted likewise. A percentage is null where the mean size is within the margin. Agreement between methods doesn't show that they're right.", "quantities": [{"quantity": "the anatase phase's energy over the rutile one's, in meV per formula unit", "methods_and_checks": [{"for": ["n = 0"], "about": "DFT in VASP at 0 K, in small ordered cells, from structures that the learned potential PET-MAD proposed. Each functional has its own relaxations, but for HSE06, which is on the r²SCAN+rVV10 structures. Of the checks against measurements that bear on such cells, r²SCAN+rVV10 passed none and missed 1, as the members' records say. Every method here puts undoped anatase, brookite and α-PbO₂-type TiO₂ below rutile, though all three are measured to lie above it."}, {"for": ["n = 1 in 16 formula units, Ti₁₅PbO₃₁", "n = 1 in 12 formula units, Ti₁₁PbO₂₃", "n = 1 in 8 formula units, Ti₇PbO₁₅", "n = 2 in 8 formula units, Ti₆Pb₂O₁₄"], "about": "DFT in VASP at 0 K, in small ordered cells, from structures that the learned potential PET-MAD proposed. Each functional has its own relaxations, but for HSE06, which is on the r²SCAN+rVV10 structures. Of the checks against measurements that bear on such cells, r²SCAN+rVV10 passed none and missed 1, as the members' records say. A doped cell is one arrangement in one shape of cell, either of which can decide the sign of a change. Every method here puts undoped anatase, brookite and α-PbO₂-type TiO₂ below rutile, though all three are measured to lie above it."}], "members": [{"member": "n = 0", "r²SCAN+rVV10": -4.3, "PBEsol": -62.8, "LDA": -34.6, "HSE06": -91.3}, {"member": "n = 1 in 16 formula units, Ti₁₅PbO₃₁", "note": "The rutile cell is partly rebuilt, since its framework has 2 bonds that the ideal phase lacks. ", "r²SCAN+rVV10": -5.6, "PBEsol": -55.9, "LDA": -32.0, "HSE06": -85.0}, {"member": "n = 1 in 12 formula units, Ti₁₁PbO₂₃", "note": "The rutile cell is partly rebuilt, since its framework has 2 bonds that the ideal phase lacks. The anatase cell is partly rebuilt, since its framework has 2 bonds that the ideal phase lacks.", "r²SCAN+rVV10": -49.9, "PBEsol": -98.5, "LDA": -72.7, "HSE06": -129.6}, {"member": "n = 1 in 8 formula units, Ti₇PbO₁₅", "note": "The rutile cell is partly rebuilt, since its framework has 2 bonds that the ideal phase lacks. The anatase cell ends in a different form in each functional, so their values are for different structures, in which some distances differ by about 0.9 Å or more, even at one volume. The anatase cell is partly rebuilt, since in r²SCAN+rVV10 its framework has 5 bonds that the ideal phase lacks. The anatase cell is partly rebuilt, since in PBEsol its framework has 2 bonds that the ideal phase lacks. The anatase cell is partly rebuilt, since in the LDA its framework has 7 bonds that the ideal phase lacks. The anatase cell is at the edge of what counts as that phase, since in the LDA its bonds or its shape have changed by more than the search itself allowed. The functionals end in different forms of the anatase cell, whose framework's bonds number 47 in r²SCAN+rVV10, 45 in PBEsol and 49 in the LDA. HSE06's energy for the anatase cell isn't for the form that r²SCAN+rVV10 kept, but for another of that functional's relaxed forms, which HSE06 puts 28 meV per formula unit lower.", "r²SCAN+rVV10": 2.8, "PBEsol": -42.7, "LDA": -6.5, "HSE06": -80.2}, {"member": "n = 2 in 8 formula units, Ti₆Pb₂O₁₄", "note": "As the cell repeats, its added Pb atoms form endless rows of sites under 4.7 Å apart. From some starts the learned potential relaxed the rutile cell into another structure, which it put about 109 meV per formula unit lower, so that cell is probably only metastable. The rutile cell is partly rebuilt, since its framework has 5 bonds that the ideal phase lacks. From some starts the learned potential relaxed the anatase cell into another structure, which it put about 95 meV per formula unit lower, so that cell is probably only metastable.", "PBEsol": -140.0, "LDA": -67.7}], "agreement": {"margin": 1.5, "all methods": {"on_each_member's_sign": {"agree": 4, "disagree": 1}, "on_each_pair's_order": {"agree": 8, "disagree": 1, "too_close_to_tell": 1}}, "LDA against PBEsol": {"on_each_member's_sign": {"agree": 5, "disagree": 0}, "on_each_pair's_order": {"agree": 9, "disagree": 1}, "mean_difference": 37.3, "mean_absolute_difference_as_percent_of_the_mean_size": 46.6, "mean_absolute_difference_in_changes_between_members_as_percent_of_their_mean_size": 45.2}, "r²SCAN+rVV10 against PBEsol": {"on_each_member's_sign": {"agree": 3, "disagree": 1}, "on_each_pair's_order": {"agree": 5, "disagree": 0, "too_close_to_tell": 1}, "mean_difference": 50.7, "mean_absolute_difference_as_percent_of_the_mean_size": 78.1, "mean_absolute_difference_in_changes_between_members_as_percent_of_their_mean_size": 23.4}, "HSE06 against PBEsol": {"on_each_member's_sign": {"agree": 4, "disagree": 0}, "on_each_pair's_order": {"agree": 6, "disagree": 0}, "mean_difference": -31.5, "mean_absolute_difference_as_percent_of_the_mean_size": 48.6, "mean_absolute_difference_in_changes_between_members_as_percent_of_their_mean_size": 16.6}}}, {"quantity": "the brookite phase's energy over the rutile one's, in meV per formula unit", "methods_and_checks": [{"for": ["n = 0"], "about": "DFT in VASP at 0 K, in small ordered cells, from structures that the learned potential PET-MAD proposed. Each functional has its own relaxations, but for HSE06, which is on the r²SCAN+rVV10 structures. Of the checks against measurements that bear on such cells, r²SCAN+rVV10 passed none and missed 1, as the members' records say. Every method here puts undoped anatase, brookite and α-PbO₂-type TiO₂ below rutile, though all three are measured to lie above it."}, {"for": ["n = 1 in 16 formula units, Ti₁₅PbO₃₁", "n = 1 in 8 formula units, Ti₇PbO₁₅", "n = 2 in 8 formula units, Ti₆Pb₂O₁₄"], "about": "DFT in VASP at 0 K, in small ordered cells, from structures that the learned potential PET-MAD proposed. Each functional has its own relaxations, but for HSE06, which is on the r²SCAN+rVV10 structures. Of the checks against measurements that bear on such cells, r²SCAN+rVV10 passed none and missed 1, as the members' records say. A doped cell is one arrangement in one shape of cell, either of which can decide the sign of a change. Every method here puts undoped anatase, brookite and α-PbO₂-type TiO₂ below rutile, though all three are measured to lie above it."}], "members": [{"member": "n = 0", "r²SCAN+rVV10": -15.7, "PBEsol": -41.3, "LDA": -31.4, "HSE06": -40.8}, {"member": "n = 1 in 16 formula units, Ti₁₅PbO₃₁", "note": "The rutile cell is partly rebuilt, since its framework has 2 bonds that the ideal phase lacks. The brookite cell is partly rebuilt, since its framework has 2 bonds that the ideal phase lacks.", "r²SCAN+rVV10": -45.3, "PBEsol": -62.6, "LDA": -57.0, "HSE06": -65.4}, {"member": "n = 1 in 8 formula units, Ti₇PbO₁₅", "note": "The rutile cell is partly rebuilt, since its framework has 2 bonds that the ideal phase lacks. The brookite cell ends in another form in PBEsol than in r²SCAN+rVV10 and the LDA, so their values are for different structures, in which some distances differ by about 0.5 Å or more, even at one volume. The brookite cell is partly rebuilt, since in r²SCAN+rVV10 and the LDA its framework has 5 bonds that the ideal phase lacks. The functionals end in different forms of the brookite cell, whose framework's bonds number 49 in r²SCAN+rVV10, 45 in PBEsol and 49 in the LDA. HSE06's energy for the brookite cell isn't for the form that r²SCAN+rVV10 kept, but for another of that functional's relaxed forms, which HSE06 puts 22 meV per formula unit lower. ", "r²SCAN+rVV10": -11.4, "PBEsol": -29.6, "LDA": -21.9, "HSE06": -36.5}, {"member": "n = 2 in 8 formula units, Ti₆Pb₂O₁₄", "note": "As the cell repeats, its added Pb atoms form endless rows of sites under 4.7 Å apart. From some starts the learned potential relaxed the rutile cell into another structure, which it put about 109 meV per formula unit lower, so that cell is probably only metastable. The rutile cell is partly rebuilt, since its framework has 5 bonds that the ideal phase lacks. The brookite cell ends in another form in PBEsol than in r²SCAN+rVV10 and the LDA, so their values are for different structures, in which some distances differ by about 0.9 Å or more, even at one volume. From some starts the learned potential relaxed the brookite cell into another structure, which it put about 35 meV per formula unit lower, so that cell is probably only metastable. The brookite cell is partly rebuilt, since in r²SCAN+rVV10, PBEsol and the LDA its framework has 4 bonds that the ideal phase lacks. HSE06's energy for the brookite cell isn't for the form that r²SCAN+rVV10 kept, but for another of that functional's relaxed forms, which HSE06 puts 32 meV per formula unit lower. ", "r²SCAN+rVV10": -110.2, "PBEsol": -125.0, "LDA": -119.3, "HSE06": -161.7}], "agreement": {"margin": 1.5, "all methods": {"on_each_member's_sign": {"agree": 4, "disagree": 0}, "on_each_pair's_order": {"agree": 6, "disagree": 0}}, "PBEsol against r²SCAN+rVV10": {"on_each_member's_sign": {"agree": 4, "disagree": 0}, "on_each_pair's_order": {"agree": 6, "disagree": 0}, "mean_difference": -19.0, "mean_absolute_difference_as_percent_of_the_mean_size": 41.6, "mean_absolute_difference_in_changes_between_members_as_percent_of_their_mean_size": 10.2}, "LDA against r²SCAN+rVV10": {"on_each_member's_sign": {"agree": 4, "disagree": 0}, "on_each_pair's_order": {"agree": 6, "disagree": 0}, "mean_difference": -11.7, "mean_absolute_difference_as_percent_of_the_mean_size": 25.7, "mean_absolute_difference_in_changes_between_members_as_percent_of_their_mean_size": 6.4}, "HSE06 against r²SCAN+rVV10": {"on_each_member's_sign": {"agree": 4, "disagree": 0}, "on_each_pair's_order": {"agree": 6, "disagree": 0}, "mean_difference": -30.4, "mean_absolute_difference_as_percent_of_the_mean_size": 66.7, "mean_absolute_difference_in_changes_between_members_as_percent_of_their_mean_size": 28.9}}}, {"quantity": "the α-PbO₂-type phase's energy over the rutile one's, in meV per formula unit", "methods_and_checks": [{"for": ["n = 0"], "about": "DFT in VASP at 0 K, in small ordered cells, from structures that the learned potential PET-MAD proposed. Each functional has its own relaxations, but for HSE06, which is on the r²SCAN+rVV10 structures. Of the checks against measurements that bear on such cells, r²SCAN+rVV10 passed none and missed 1, as the members' records say. Every method here puts undoped anatase, brookite and α-PbO₂-type TiO₂ below rutile, though all three are measured to lie above it."}, {"for": ["n = 1 in 16 formula units, Ti₁₅PbO₃₁", "n = 1 in 12 formula units, Ti₁₁PbO₂₃", "n = 1 in 8 formula units, Ti₇PbO₁₅", "n = 2 in 8 formula units, Ti₆Pb₂O₁₄"], "about": "DFT in VASP at 0 K, in small ordered cells, from structures that the learned potential PET-MAD proposed. Each functional has its own relaxations, but for HSE06, which is on the r²SCAN+rVV10 structures. Of the checks against measurements that bear on such cells, r²SCAN+rVV10 passed none and missed 1, as the members' records say. A doped cell is one arrangement in one shape of cell, either of which can decide the sign of a change. Every method here puts undoped anatase, brookite and α-PbO₂-type TiO₂ below rutile, though all three are measured to lie above it."}], "members": [{"member": "n = 0", "r²SCAN+rVV10": -26.6, "PBEsol": -22.4, "LDA": -28.5, "HSE06": -6.2}, {"member": "n = 1 in 16 formula units, Ti₁₅PbO₃₁", "note": "The rutile cell is partly rebuilt, since its framework has 2 bonds that the ideal phase lacks. The α-PbO₂-type cell is partly rebuilt, since its framework has 2 bonds that the ideal phase lacks.", "r²SCAN+rVV10": -59.8, "PBEsol": -49.1, "LDA": -61.4, "HSE06": -37.0}, {"member": "n = 1 in 12 formula units, Ti₁₁PbO₂₃", "note": "The rutile cell is partly rebuilt, since its framework has 2 bonds that the ideal phase lacks. The α-PbO₂-type cell is partly rebuilt, since its framework has 2 bonds that the ideal phase lacks.", "r²SCAN+rVV10": -56.2, "PBEsol": -44.7, "LDA": -60.3, "HSE06": -29.1}, {"member": "n = 1 in 8 formula units, Ti₇PbO₁₅", "note": "The rutile cell is partly rebuilt, since its framework has 2 bonds that the ideal phase lacks. The α-PbO₂-type cell ends in another form in PBEsol than in the LDA, so their values are for different structures, in which some distances differ by about 0.5 Å or more, even at one volume. The α-PbO₂-type cell is partly rebuilt, since in r²SCAN+rVV10 and the LDA its framework has 6 bonds that the ideal phase lacks. The α-PbO₂-type cell is partly rebuilt, since in PBEsol its framework has 7 bonds that the ideal phase lacks. The α-PbO₂-type cell is at the edge of what counts as that phase, since in r²SCAN+rVV10, PBEsol and the LDA its bonds or its shape have changed by more than the search itself allowed.", "r²SCAN+rVV10": -65.3, "PBEsol": -57.4, "LDA": -62.1, "HSE06": -55.0}, {"member": "n = 2 in 8 formula units, Ti₆Pb₂O₁₄", "note": "As the cell repeats, its added Pb atoms form endless rows of sites under 4.7 Å apart. From some starts the learned potential relaxed the rutile cell into another structure, which it put about 109 meV per formula unit lower, so that cell is probably only metastable. The rutile cell is partly rebuilt, since its framework has 5 bonds that the ideal phase lacks. The α-PbO₂-type cell ends in another form in PBEsol than in r²SCAN+rVV10 and the LDA, so their values are for different structures, in which some distances differ by about 1.4 Å or more, even at one volume. From one start PBEsol relaxed the α-PbO₂-type cell into another structure, 82 meV per formula unit lower. From some starts the learned potential relaxed the α-PbO₂-type cell into another structure, which it put about 114 meV per formula unit lower, so that cell is probably only metastable. The α-PbO₂-type cell is partly rebuilt, since in r²SCAN+rVV10 and the LDA its framework has 4 bonds that the ideal phase lacks. The α-PbO₂-type cell is partly rebuilt, since in PBEsol its framework has 5 bonds that the ideal phase lacks. The functionals end in different forms of the α-PbO₂-type cell, whose framework's bonds number 46 in r²SCAN+rVV10, 43 in PBEsol and 46 in the LDA. HSE06's energy for the α-PbO₂-type cell isn't for the form that r²SCAN+rVV10 kept, but for another of that functional's relaxed forms, which HSE06 puts 19 meV per formula unit lower. ", "r²SCAN+rVV10": -47.3, "PBEsol": -52.5, "LDA": -55.5, "HSE06": -70.6}], "agreement": {"margin": 1.5, "all methods": {"on_each_member's_sign": {"agree": 5, "disagree": 0}, "on_each_pair's_order": {"agree": 5, "disagree": 3, "too_close_to_tell": 2}}, "PBEsol against r²SCAN+rVV10": {"on_each_member's_sign": {"agree": 5, "disagree": 0}, "on_each_pair's_order": {"agree": 8, "disagree": 2}, "mean_difference": 5.82, "mean_absolute_difference_as_percent_of_the_mean_size": 15.5, "mean_absolute_difference_in_changes_between_members_as_percent_of_their_mean_size": 44.4}, "LDA against r²SCAN+rVV10": {"on_each_member's_sign": {"agree": 5, "disagree": 0}, "on_each_pair's_order": {"agree": 8, "disagree": 0, "too_close_to_tell": 2}, "mean_difference": -2.52, "mean_absolute_difference_as_percent_of_the_mean_size": 7.4, "mean_absolute_difference_in_changes_between_members_as_percent_of_their_mean_size": 28.1}, "HSE06 against r²SCAN+rVV10": {"on_each_member's_sign": {"agree": 5, "disagree": 0}, "on_each_pair's_order": {"agree": 7, "disagree": 3}, "mean_difference": 11.5, "mean_absolute_difference_as_percent_of_the_mean_size": 40.7, "mean_absolute_difference_in_changes_between_members_as_percent_of_their_mean_size": 126.0}}}]}